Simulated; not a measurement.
{"formula": "VFe2Pd5", "space_group": "Pbam", "property": "plasma frequency and Fermi velocity", "method": {"name": "r²SCAN", "program": "The DFT code and BoltzTraP2 26.3.1", "known_error": "In our tests on 28 metals, its plasma frequencies missed the measured ones by 13% in the median and were mostly too high, most of all in the magnets Fe and FeSn, at 1.7 and 2.6 times the measured."}, "notes": ["BoltzTraP2 interpolated the bands from 1080 irreducible k-points. The sums over the Fermi surface are at 300 K, without spin–orbit coupling. The plasma frequency is Drude's, unscreened. All electrons are taken to have one mean free path λ, which isn't calculated. Correlations that make electrons heavier are left out.", "These are the figures of the magnetic order that is given, and can change much with that order.", "The remaining notes are on the crystal's structure and ground state.", "r²SCAN puts the magnetic metals Cr, Fe and Co too low in energy beside many of their compounds, so one that has been made can seem unstable, most of all where that element is among its competing phases.", "r²SCAN can give a metal moments that are too large, or that the real one lacks, and can choose the wrong order."], "structure": {"cell": {"a": 5.435, "b": 10.874, "c": 3.851}, "sites": [["V", "2a", 0, 0, 0], ["Fe", "4h", 0.2438, 0.3739, 0.5], ["Pd", "2c", 0, 0.5, 0], ["Pd", "4g", 0.0121, 0.7548, 0], ["Pd", "4h", 0.2397, 0.1196, 0.5]], "relaxed_in": "r²SCAN", "starting_structure": "a calculated one from the Alexandria database"}, "values": {"plasma_frequency_eV": 3.79, "rms_fermi_velocity_1e5_m_per_s": 3.42, "resistivity_times_mean_free_path_1e-16_ohm_m2": 15.4, "lowest_plasma_frequency_eV": 3.32, "highest_plasma_frequency_eV": 4.33, "resistivity_times_mean_free_path_along_best_axis_1e-16_ohm_m2": 13.2, "resistivity_times_mean_free_path_along_worst_axis_1e-16_ohm_m2": 20.0, "spin_polarisation_of_current_percent": 49}, "ground_state": {"method": "r²SCAN", "program": "dft", "energy_above_hull_meV_per_atom": 21, "magnetic_order": "ferrimagnetic"}, "notes_on_the_results": {"notes": ["The plasma frequency is 4.33 eV along a, 3.66 along c and 3.32 along b, with a root mean square of 3.79.", "The resistivity times λ is 13.2 × 10⁻¹⁶ Ω m² along c, 14.4 along a and 20.0 along b, with a harmonic mean of 15.4.", "The mean plasma frequency is 3.28 eV for the majority spin and 1.91 eV for the minority spin, which add in squares. In these sums the two spins have 0.16 and 0.51 states per eV and atom, with root-mean-square velocities of 6.09 and 1.97 × 10⁵ m/s. With one relaxation time, the current's spin polarisation is 49%, in favour of the majority spin."]}, "run_times": {"this_property": ["r²SCAN single point with band energies, 14 runs (16 atoms, 420 k-points, spin-polarised): from 43 s (bands at 70 k-points) to 86 s (bands at 270 k-points) on 16 vCPUs (Intel Xeon), summing to 16 min.", "BoltzTraP2, band interpolation and Boltzmann transport, 4 runs (16 atoms, 22 bands): from 11 s (414 irreducible k-points) to 17 s (70 irreducible k-points) on 4 vCPUs (AMD EPYC), summing to 54 s.", "Together these used 4.4 vCPU-hours."]}}